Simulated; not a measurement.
{"fragment": "TaF", "formula": "TaF", "covered_by": "F*, 12 in the cell, or 8.6 a nm²", "face": "Al₃Ta(110)", "about": "Part of a network of reactions for the thermal atomic layer deposition of Al3Ta on itself. The slab was cut from the crystal at rev-vdW-DF2's lattice (a = 3.846, c = 8.550 Å), and is 8.1 Å thick, with its lowest 57% of atoms held and Al outermost. In rev-vdW-DF2 it had the lowest surface energy of 23 endings of 9 low-index faces that aren't polar, each in its smallest cell, at chemical potentials midway between those of the film's equilibria with its two neighbouring solids. In rev-vdW-DF2's tests of this slab with Cl, CO and an adatom, a finer k-mesh than the energies' moved an energy of adsorption by up to 0.01 eV (0.7%), a wider cell (where the site was the same) by 0.01 eV (0.6%), and more held layers by 0.04 eV (2.3%), where the percentages are of those energies' mean size.", "method": "Plane-wave PAW DFT in our DFT code. rev-vdW-DF2 made the structures and vibrations, from starts that learned potentials proposed, and r²SCAN+rVV10, optB88-vdW and RPBE are single points on those structures. optB88-vdW is close kin to rev-vdW-DF2, so their agreement shows little. RPBE has no dispersion, so it binds large fragments too weakly, to the slab and to each other. A star marks what is adsorbed. Energies are electronic, with no zero-point energy unless they say so. PET-MAD ran with D3 dispersion. The slab is Al66Ta18, with its lowest 48 atoms held, in a cell of 1.40 nm² by 25 Å, with a dipole correction. Its k-mesh is 2×2 shifted for structures and 3×3 for energies, which are extrapolated from a Gaussian smearing of 0.2 eV. Each energy had a search for lower electronic states. rev-vdW-DF2's also tested for a magnet, and the other methods have spin only where it found one. In a bond or a structure the slab's atoms are marked (s) and the layer's (l), and z is from the slab's highest atom under the layer alone. Atoms count as bonded within 1.22 times the sum of their covalent radii plus 0.1 Å, and hollows of different stacking aren't told apart. Wavenumbers are with the slab held still, so by the reduced mass the stretch of a bond to one of its atoms is too low, by up to about half where that atom is much the lighter. The layer is held still too, so the stretch of a heavy atom's bond to one of its light atoms can be several times too low. The layer's copies are spectators, and whatever the equation names is added to them. Every structure has that same count, which stay whole on the slab but are arranged anew, and its energy is taken against the layer alone, as its own search arranged it, which needn't be the lowest way. What is added can squeeze the spectators into the rest of a small cell, which can cost more than on a wide face at this coverage. Only a metal atom that is added, bare or in a complex, may bond to spectators, and not if one of its ligands is their like. Any other bond to one counts as another species, and so as another step. Whether such a layer would form, or last at a process's temperature, isn't tested here.", "the_layer_alone_in_rev-vdW-DF2": {"copies_by_their_bonds": {"F to 2 Al": 12}}, "known_errors": ["Against 9 binding energies of H, O and small molecules on Ru, Rh and Ir, derived from measurements, the mean absolute error was 0.33 eV (29% of the mean size) in rev-vdW-DF2, 0.49 (43%) in r²SCAN+rVV10, 0.33 (29%) in optB88-vdW and 0.29 (25%) in RPBE. In rev-vdW-DF2, all of them were too strong. RPBE's error is mostly that of NH₃ and two alkanes, which it binds too weakly or not at all. In rev-vdW-DF2, 7 differences between them of over 0.2 eV (0.61 on average) were 25% off, and 100% had the right sign. So rev-vdW-DF2 missed our pass mark (0.2 eV and 25%, with differences under 50% off and 85% right in sign). Trends between faces are barely tested. No measured case had a halogen, a precursor or a large ligand, or was on Mo or a compound.", "In all 26 whole reactions that were checked against tabulated enthalpies (of metal halides, carbonyls and RuO₄), all four methods put the way from the gaseous precursor to the film too far uphill, by a mean 1.6 to 1.9 eV a molecule (47% to 57% of the mean size). Their spread doesn't show this error, and how it's shared among the steps is unknown.", "That check is of clean faces. Among spectators only two values were checked, water's binding among O on Ru and CO's barrier to burning among O on Rh (with 0.44 of a layer, against the measured 0.5), and the mean absolute error was 0.18 eV (20% of the mean size) in rev-vdW-DF2, 0.33 (37%) in r²SCAN+rVV10, 0.18 (21%) in optB88-vdW and 0.27 (30%) in RPBE. These are too few for a pass.", "A lower arrangement may exist. A fragment that is no step's reactant has seldom had such a start.", "Of 161 random states and tops on covered faces, a search twice as long from another seed found one lower by over 0.1 eV for 29 (18%), by 1.12 eV at most, and only a higher one for 25. It found one for 1 of the 2 that had none.", "In 14 random cases with no spin in the narrower cells, VASP's r²SCAN+rVV10 gave the saddles' heights over their two ends within 0.008 eV of this program's on average (1.0% of their mean size), and 0.04 eV at worst."], "search": "The learned potential PET-MAD relaxed 68 starts, and then 32 changes to the lowest. Some were set aside, as it bonded to a spectator (29 starts); a spectator rose out of contact with the slab (6 starts); one of the slab's atoms left its site (2 starts). Another learned potential relaxed the lowest again. DFT relaxed 5 of the proposed structures.", "reaction": "Ta(solid) + HF(g) → TaF* + 0.5 H2(g)", "its_energy_eV": {"covered": {"rev-vdW-DF2": 0.36, "r²SCAN+rVV10": 0.36, "optB88-vdW": 0.03, "RPBE": 0.85, "range": "0.82 eV, 205% of their mean size (0.33 eV without RPBE)", "signs": "too near zero to tell"}, "clean": {"rev-vdW-DF2": -0.13, "r²SCAN+rVV10": -0.22, "optB88-vdW": -0.27, "RPBE": -0.24}}, "rise_from_the_clean_face_eV": {"rev-vdW-DF2": 0.49, "r²SCAN+rVV10": 0.59, "optB88-vdW": 0.3, "RPBE": 1.1, "range": "0.80 eV, 129% of their mean size (0.29 eV without RPBE)", "signs": "agree"}, "in_rev-vdW-DF2": {"bonded": "Ta to 5 Al and 1 Ta", "bonded_on_the_clean_face": "Ta to 5 Al", "bonds_to_the_slab_Å": {"Ta1–Al(s)": [2.64, 2.67, 2.67, 2.94, 2.98], "Ta1–Ta(s)": [2.86]}, "own_bonds_Å": {"Ta1–F2": 1.88}, "bader_charge_e": -0.61, "bader_charges_e": {"Ta1": 0.05, "F2": -0.66}, "work_function_eV": {"the_layer_alone": 5.18, "with_it": 4.91}, "wavenumbers_cm-1": "55 85 123 140 146 630", "to_the_nearest_spectators_Å": ["Ta1–F(l) 3.40", "Ta1–F(l) 3.51", "Ta1–F(l) 3.75"], "structure_Å": "Ta1 0.00 0.00 0.97; F2 0.81 0.04 2.67; Ta(s) 1.81 -0.04 -1.25; Al(s) -0.81 -0.03 -1.54; Al(s) -1.94 -2.06 0.03; Al(s) 0.71 2.39 0.00; Al(s) 0.64 -2.39 -0.02; Al(s) -1.86 2.06 -0.02; F(l) 2.13 -2.64 1.19; F(l) 2.18 2.73 1.31; F(l) 3.52 0.90 0.03"}, "notes_on_the_results": {"doubts": ["TaF*, with the layer, moves an atom of the slab by about 1.01 Å, so it doesn't simply lie on the face as that was cut."]}, "run_times": ["a search for a fragment's layers with the learned potential PET-MAD (114 atoms): 6,255 s on 16 vCPUs (AMD EPYC).", "anneals by molecular dynamics, and relaxations with a learned potential, and not DFT (96 atoms): 105 s on one shared H100.", "relaxations with a learned potential, and not DFT, 2 runs (96 to 98 atoms): 1 to 2 s each on one shared H100.", "rev-vdW-DF2 relaxation of a slab in our DFT code, 10 runs (96 to 98 atoms): 53 to 424 s each on 16 vCPUs (AMD EPYC, Intel Xeon).", "rev-vdW-DF2 single point on a slab in our DFT code, with a search for lower electronic states, 4 runs (96 to 98 atoms): 28 to 320 s each on 16 vCPUs (AMD EPYC, Intel Xeon).", "a search for a fragment's poses with the learned potential PET-MAD (86 atoms): 239 s on 16 vCPUs (Intel Xeon).", "a search for a fragment's poses among spectators with the learned potential PET-MAD (98 atoms): 312 s on 16 vCPUs (AMD EPYC).", "r²SCAN+rVV10 single point on a slab in our DFT code, with a search for lower electronic states, 2 runs (96 to 98 atoms): 244 to 282 s each on 16 vCPUs (Intel Xeon).", "optB88-vdW single point on a slab in our DFT code, with a search for lower electronic states, 2 runs (96 to 98 atoms): 74 to 123 s each on 16 vCPUs (AMD EPYC).", "RPBE single point on a slab in our DFT code, with a search for lower electronic states, 2 runs (96 to 98 atoms): 76 to 103 s each on 16 vCPUs (Intel Xeon).", "rev-vdW-DF2 force constants of an adsorbate by finite differences in our DFT code (98 atoms): 264 s on 16 vCPUs (Intel Xeon)."]}